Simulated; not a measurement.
{"formula": "CeN", "space_group": "Fm-3m", "property": "a calculation that gave no result", "of": {"calculation": "magnetocrystalline anisotropy", "settings": {"functional": "r2SCAN", "self-consistent": false}}, "method": {"name": "magnetocrystalline anisotropy, for the crystal as relaxed in r²SCAN", "program": "dft"}, "notes": ["The remaining notes are on the crystal's structure and ground state.", "r²SCAN leaves the 4f electron of trivalent Ce at the Fermi level, which can make an insulator a metal. A partly filled 4f shell has several states in r²SCAN, and a calculation can end in one that is up to 0.1 eV per atom above the lowest.", "r²SCAN can give a metal moments that are too large, or that the real one lacks, and can choose the wrong order."], "caution": "The crystal's structure or ground state is in some doubt; see the notes after the results.", "structure": {"cell": {"a": 5.08}, "sites": [["Ce", "4a", 0, 0, 0], ["N", "4b", 0.5, 0.5, 0.5]], "relaxed_in": "r²SCAN", "starting_structure": "a measured one from the Crystallography Open Database"}, "ground_state": {"method": "r²SCAN", "program": "dft", "energy_above_hull_meV_per_atom": 0, "magnetic_order": "ferromagnetic", "kind_of_order_is_decided_in_this_method": false}, "notes_on_the_results": {"notes": ["No orbital moments are given, since the spins' response to spin–orbit coupling could not be solved. By its cubic symmetry the crystal has no anisotropy of second order.", "The remaining notes are on the crystal's structure and ground state.", "The magnetic order is undecided, since the lowest states are too close to rank with confidence."]}, "run_times": {"this_calculation": ["r²SCAN single point with force-theorem magnetic anisotropy, stopped by an error (2 atoms, 11×11×11 k-mesh, spin-polarised): 7 s on 16 vCPUs (AMD EPYC)."]}}